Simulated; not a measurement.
{"formula": "Ga5Sn", "space_group": "Cmmm", "property": "Mössbauer parameters", "of": {"nucleus": "119Sn"}, "method": {"name": "r²SCAN", "program": "dft", "known_error": "In our tests its isomer shifts missed 27 measured ones by 0.12 mm/s on average, and its splittings were typically a quarter off, and too large for tin(II)."}, "notes": ["The parameters are for atoms at rest. Velocities are for the γ ray of 23.87 keV. The splitting has the sign of eQVzz, for the excited level's tabulated quadrupole moment Q of −132 mb (Stone, IAEA, INDC(NDS)-0833, 2021).", "The isomer shift is against CaSnO₃ or SnO₂, from the density at the nucleus by a straight line that is fitted to the measured shifts of 27 sites. How well it ranks similar crystals hasn't been tested.", "Spin–orbit coupling is left out, which can move the gradients at and beside Sn. In our tests it moved some heavy elements' by next to nothing, and Bi's in Bi₂Se₃ by over half.", "The remaining notes are on the crystal's structure and ground state.", "r²SCAN puts grey tin, the reference for Sn, about 0.1 eV per atom too far below white tin, the metal (against the real difference in Mehl et al., arXiv:2010.07168). So a metal's formation energy can be about 0.1 eV too high for each Sn atom, as our fit to measured intermetallics also finds, with a wide scatter. That changes its energy above the hull only where elemental Sn is a competing phase."], "values": {"sites": {"Sn": {"isomer_shift_mm_per_s": 2.64, "quadrupole_splitting_mm_per_s": -0.25, "Vzz_1e21_V_per_m2": 2.87, "asymmetry": 0.64, "Vzz_axis": "along a"}}}, "structure": {"cell": {"a": 4.806, "b": 12.269, "c": 4.009}, "sites": [["Ga", "2a", 0, 0, 0], ["Ga", "4i", 0, 0.3164, 0], ["Ga", "4j", 0, 0.1641, 0.5], ["Sn", "2c", 0.5, 0, 0.5]], "relaxed_in": "r²SCAN", "starting_structure": "a calculated one from the Alexandria database"}, "ground_state": {"method": "r²SCAN", "program": "dft", "energy_above_hull_meV_per_atom": 171, "magnetic_order": "none"}, "notes_on_the_results": {"notes": ["By Löwdin's projections, Sn's valence shell holds 1.45 s and 2.21 p electrons, of which the p orbital along the axis of Vzz holds 0.71 electrons, and the two across it 0.75 each on average. These counts move charge from anions to cations, so they compare only between sites with like neighbours, and to about 0.03 electron. In our tests an imbalance of under 0.2 electron followed the gradient poorly. In a few test crystals an s electron was worth about +3.6 mm/s of shift, and a p electron −0.4."]}, "run_times": {"this_property": ["r²SCAN single point with electric field gradients (6 atoms, 3,672 k-points): 15 s on 16 vCPUs (AMD EPYC).", "r²SCAN single point with electric field gradients (6 atoms, 1,600 k-points): 26 s on 4 vCPUs (AMD EPYC).", "r²SCAN single point (6 atoms, 720 k-points): 21 s on 4 vCPUs (AMD EPYC).", "Together these used 7.1 vCPU-minutes."]}}